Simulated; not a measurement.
{"formula": "Rh5Zn4Ga", "space_group": "P4/mmm", "property": "plasma frequency and Fermi velocity", "method": {"name": "r²SCAN", "program": "The DFT code and BoltzTraP2 26.3.1", "known_error": "In our tests on 28 metals, its plasma frequencies missed the measured ones by 13% in the median and were mostly too high, most of all in the magnets Fe and FeSn, at 1.7 and 2.6 times the measured."}, "notes": ["BoltzTraP2 interpolated the bands from 952 irreducible k-points. The sums over the Fermi surface are at 300 K, without spin–orbit coupling. The plasma frequency is Drude's, unscreened. All electrons are taken to have one mean free path λ, which isn't calculated. Correlations that make electrons heavier are left out."], "structure": {"cell": {"a": 2.986, "c": 14.936}, "sites": [["Rh", "1a", 0, 0, 0], ["Rh", "2g", 0, 0, 0.1998], ["Rh", "2g", 0, 0, 0.402], ["Zn", "2h", 0.5, 0.5, 0.0999], ["Zn", "2h", 0.5, 0.5, 0.2981], ["Ga", "1d", 0.5, 0.5, 0.5]], "relaxed_in": "r²SCAN", "starting_structure": "a calculated one from the Alexandria database"}, "values": {"plasma_frequency_eV": 6.28, "rms_fermi_velocity_1e5_m_per_s": 7.32, "resistivity_times_mean_free_path_1e-16_ohm_m2": 9.39, "lowest_plasma_frequency_eV": 5.34, "highest_plasma_frequency_eV": 6.71, "resistivity_times_mean_free_path_along_best_axis_1e-16_ohm_m2": 8.18, "resistivity_times_mean_free_path_along_worst_axis_1e-16_ohm_m2": 13.3}, "ground_state": {"method": "r²SCAN", "program": "dft", "energy_above_hull_meV_per_atom": 11, "magnetic_order": "none"}, "notes_on_the_results": {"notes": ["The plasma frequency is 6.71 eV in the ab plane and 5.34 along c, with a root mean square of 6.28. On their own k-mesh, these sums have 0.38 states per eV and atom at the Fermi level.", "The resistivity times λ is 8.18 × 10⁻¹⁶ Ω m² in the ab plane and 13.3 along c, with a harmonic mean of 9.39."]}, "run_times": {"this_property": ["r²SCAN single point with band energies (10 atoms, 324 k-points, bands at 70 k-points): 17 s on 4 vCPUs (AMD EPYC).", "r²SCAN single point with band energies, 6 runs (10 atoms, 324 k-points): from 9 s (bands at 156 k-points) to 19 s (bands at 320 k-points) on 16 vCPUs (AMD EPYC), summing to 88 s.", "BoltzTraP2, band interpolation and Boltzmann transport, 4 runs (10 atoms, 12 bands): from 9 s (70 irreducible k-points) to 12 s (952 irreducible k-points) on 4 vCPUs (AMD EPYC), summing to 41 s.", "Together these used 27 vCPU-minutes."]}}